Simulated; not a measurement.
{"formula": "Rb2CuCoBr6", "space_group": "P-1", "property": "band gap", "method": {"name": "HSE06, without phonons or spin–orbit coupling", "program": "dft", "known_error": "In our tests on 44 magnetic insulators of 3d metals, HSE06 missed the measured gap, mostly an edge of absorption, by 0.7 eV on average, and was usually too wide."}, "notes": ["The least direct gap is taken within one spin.", "HSE06's band edges were sought on its k-mesh, at points where the ground state's bands lie at or near their edges, and where its own levels pointed to a narrower gap. So a place that symmetry doesn't fix is usually taken from those bands, and is only rough.", "HSE06 can hold up moments and open a false gap in a compound that is really a metal, as many with one d electron or a mixed valence are.", "Coordinates of k are in the reciprocal axes of the conventional cell.", "The remaining notes are on the crystal's structure and ground state.", "The crystal's structure is within 0.1 Å of space group I4/m.", "r²SCAN binds monovalent Cu in halides too weakly against divalent Cu and the metal, by 0.3 to 0.5 eV for each Cu atom in our tests against measurement. So it makes the real CuCl, CuBr and CuI unstable, and halides with less Cu too stable.", "r²SCAN+U+rVV10 can choose the wrong magnetic order, or give one to a crystal that really has none.", "With a U, an order of the d orbitals can distort a crystal far more than it really does."], "caution": "The crystal's structure or ground state is in some doubt; see the notes after the results.", "values": {"band_gap_eV": 1.52, "gap_type": "indirect", "valence_top_at": "Γ", "conduction_bottom_at": "near k = (−0.5, 0.01, 0.29)", "least_direct_gap_eV": 1.76, "least_direct_gap_at": "near k = (0.01, 0.41, −0.19)", "sizes_of_the_largest_moments_within_atomic_spheres_μB": {"Co": 2.62, "Cu": 0.51}}, "structure": {"cell": {"a": 7.093, "b": 7.119, "c": 7.47, "alpha": 118.34, "beta": 117.93, "gamma": 90.09}, "sites": [["Rb", "2i", 0.25, 0.7489, 0.4996], ["Cu", "1a", 0, 0, 0], ["Co", "1e", 0.5, 0.5, 0], ["Br", "2i", 0.1937, 0.7167, 0.9958], ["Br", "2i", 0.2765, 0.2743, 0.5529], ["Br", "2i", 0.2838, 0.1959, 0.0014]], "relaxed_in": "r²SCAN+U+rVV10 (U = 2.3 eV on Co)", "starting_structure": "a calculated one from the Alexandria database"}, "ground_state": {"method": "r²SCAN+U+rVV10", "program": "dft", "energy_above_hull_meV_per_atom": 30, "band_gap_eV": 0.54, "magnetic_order": "ferrimagnetic", "kind_of_order_is_decided_in_this_method": false}, "notes_on_the_results": {"notes": ["Both edges belong to the majority spin.", "The remaining notes are on the crystal's structure and ground state.", "The crystal's relaxation moved far from the starting structure.", "The crystal's relaxation began in space group I4/mmm with 10 atoms in the primitive cell, and didn't keep that symmetry.", "The magnetic order is undecided, since the lowest states are too close to rank with confidence.", "The gap depends on the order: in r²SCAN+U+rVV10 and on the same k-points, another state, with opposed spins and no net moment, has a gap that is 0.23 eV wider."]}, "run_times": {"this_property": ["HSE06 single point with band energies, 2 runs (10 atoms, 3×3×3 k-mesh, spin-polarised): 52 s (bands at 11 k-points) and 61 s (bands at 1 k-point) on 16 vCPUs (Intel Xeon)."]}}